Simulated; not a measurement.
{"material": "amorphous Si₀.₆Ta₀.₄O₁.₈₉N₀.₂₁ on 4H-SiC", "family": "amorphous insulators on GaN and silicon carbide", "design": {"channel": "4H-SiC", "host": "Si", "guest": "Ta", "share": 0.4, "nitrogen": 0.1}, "what": "one periodic stack of amorphous Si₀.₆Ta₀.₄O₁.₈₉N₀.₂₁ and 4H-SiC(0001), with two interfaces", "formula": "Ta14C120H24N8O77Si141", "method": "Quenched from the melt with the learned potential PET-MAD, and partly relaxed in r²SCAN with the channel's inner planes held. The barriers use this stack's line-up, HSE06 edges for the channel, and dielectric-dependent PBE0 edges for the vibrating glass. The channel is two mirrored halves, whose backs are capped with hydrogen and face each other across a gap.", "check_against_measurements": {"summary": "Barriers for holes were compared with 18 photoemission values from three groups, mostly of simple oxides on GaN. A change of insulator within one group's values was 0.63 eV off, against 1.03 eV for predicting no change, but among the metal oxides alone it was hardly better than predicting no change. Barriers for electrons failed the same check (1.6 eV off, no better than no change), and oxynitrides, the interface's own dipole and the other properties are unchecked.", "properties": {"barrier for holes": {"bar": "missed, with an error in a change of 0.63 eV, where 0.5 was allowed and predicting no change gives 1.03", "least_change_taken_as_resolved": "0.65 eV"}}, "failed": {"barrier for electrons": "an error in a change of 1.63 eV, against a bar of 0.50 and 1.60 for predicting no change"}}, "known_limit": "Against 12 measured cases on GaN and SiC, ten of this method's conduction edges were within about 0.8 eV, as often high as low. MgO's was about 3 eV too low, and that of an oxide of Al and Ti 1.5 eV too high. So a change in the barrier for electrons between insulators was no better than predicting none.", "caveats": ["By our own rule, a cell is partly crystallised if its cations' strongest Bragg peak is over half a perfect crystal's. Glassy ones have 0.15 to 0.4 of it, and some lie between.", "The hybrid's gaps of these glasses can miss those of real films by about 2 eV either way. Silica's is 9.9 eV against a measured 8.9 (Afanas'ev and Stesmans, 2000), and MgO's barriers on GaN are 2.3 eV for holes and 0.1 for electrons, against a measured 1.2 and 2.8 (Supardan and colleagues, 2019)."], "against_photoemission": "This very pair wasn't compared. In the check's SiO₂ on 4H-SiC, the insulator's conduction edge over the channel's valence edge is 0.13 eV above one group's measured value, and the barrier for holes is 0.88 eV above one group's measured value. Nitrogen moves the valence edge, and this design may miss by another amount.", "quench_ps": 13.8, "partly_crystallised": false, "strongest_bragg_peak_of_the_cations": 0.241, "barriers_ev": {"electrons": 0.976, "holes": 2.185}, "r2scan_gap_at_one_k_point_ev": 2.402, "largest_force_left_ev_angstrom": 0.061, "structure_from_learned_potential": {"lattice_angstrom": [[9.228, 5.328, 0.0], [-9.228, 5.328, 0.0], [0.0, 0.0, 47.878]], "sites_fractional": [["Si", 0.0004, 0.5104, 0.5725], ["Si", 0.1672, 0.8434, 0.5726], ["Si", 0.9908, 0.9921, 0.5726], ["Si", 0.1609, 0.3344, 0.5739], ["Si", 0.3281, 0.6758, 0.5738], ["Si", 0.3377, 0.1677, 0.5731], ["Si", 0.504, 0.4947, 0.5743], ["Si", 0.6547, 0.8235, 0.5732], ["Si", 0.5046, 0.0018, 0.5719], ["Si", 0.6682, 0.3323, 0.57], ["Si", 0.8286, 0.6631, 0.5718], ["Si", 0.83, 0.1677, 0.5711], ["C", 0.1658, 0.6738, 0.5586], ["C", 0.3368, 0.0036, 0.5594], ["C", 0.1644, 0.1654, 0.5618], ["C", 0.334, 0.5026, 0.563], ["C", 0.4965, 0.8326, 0.5588], ["C", 0.4989, 0.3319, 0.5584], ["C", 0.6628, 0.663, 0.5593], ["C", 0.8266, 0.9957, 0.5601], ["C", 0.6661, 0.1666, 0.5574], ["C", 0.8321, 0.5006, 0.5583], ["C", 0.9963, 0.8313, 0.5588], ["C", 0.9989, 0.3377, 0.5598], ["Si", 0.1668, 0.6683, 0.5198], ["Si", 0.3342, 0.0006, 0.5199], ["Si", 0.1664, 0.1665, 0.5207], ["Si", 0.3338, 0.5009, 0.5212], ["Si", 0.4991, 0.8329, 0.5198], ["Si", 0.4995, 0.3331, 0.5195], ["Si", 0.6655, 0.6657, 0.52], ["Si", 0.8316, 0.9985, 0.5202], ["Si", 0.6663, 0.1664, 0.519], ["Si", 0.8336, 0.5004, 0.5194], ["Si", 0.9992, 0.8325, 0.5197], ["Si", 0.0001, 0.3346, 0.5201], ["C", 0.1667, 0.5, 0.5068], ["C", 0.3333, 0.8333, 0.5068], ["C", 0.1667, 1.0, 0.5068], ["C", 0.3333, 0.3333, 0.5068], ["C", 0.5, 0.6667, 0.5068], ["C", 0.5, 0.1667, 0.5068], ["C", 0.6667, 0.5, 0.5068], ["C", 0.8333, 0.8333, 0.5068], ["C", 0.6667, 1.0, 0.5068], ["C", 0.8333, 0.3333, 0.5068], ["C", 0.0, 0.6667, 0.5068], ["C", 0.0, 0.1667, 0.5068], ["Si", 0.1667, 0.5, 0.4672], ["Si", 0.3333, 0.8333, 0.4672], ["Si", 0.1667, 1.0, 0.4672], ["Si", 0.3333, 0.3333, 0.4672], ["Si", 0.5, 0.6667, 0.4672], ["Si", 0.5, 0.1667, 0.4672], ["Si", 0.6667, 0.5, 0.4672], ["Si", 0.8333, 0.8333, 0.4672], ["Si", 0.6667, 1.0, 0.4672], ["Si", 0.8333, 0.3333, 0.4672], ["Si", 0.0, 0.6667, 0.4672], ["Si", 0.0, 0.1667, 0.4672], ["C", 0.1667, 0.6667, 0.454], ["C", 0.3333, 0.0, 0.454], ["C", 0.1667, 0.1667, 0.454], ["C", 0.3333, 0.5, 0.454], ["C", 0.5, 0.8333, 0.454], ["C", 0.5, 0.3333, 0.454], ["C", 0.6667, 0.6667, 0.454], ["C", 0.8333, 0.0, 0.454], ["C", 0.6667, 0.1667, 0.454], ["C", 0.8333, 0.5, 0.454], ["C", 0.0, 0.8333, 0.454], ["C", 0.0, 0.3333, 0.454], ["Si", 0.1667, 0.6667, 0.4146], ["Si", 0.3333, 0.0, 0.4146], ["Si", 0.1667, 0.1667, 0.4146], ["Si", 0.3333, 0.5, 0.4146], ["Si", 0.5, 0.8333, 0.4146], ["Si", 0.5, 0.3333, 0.4146], ["Si", 0.6667, 0.6667, 0.4146], ["Si", 0.8333, 0.0, 0.4146], ["Si", 0.6667, 0.1667, 0.4146], ["Si", 0.8333, 0.5, 0.4146], ["Si", 0.0, 0.8333, 0.4146], ["Si", 0.0, 0.3333, 0.4146], ["C", 1.0, 0.5, 0.4016], ["C", 0.1667, 0.8333, 0.4016], ["C", 0.0, 0.0, 0.4016], ["C", 0.1667, 0.3333, 0.4016], ["C", 0.3333, 0.6667, 0.4016], ["C", 0.3333, 0.1667, 0.4016], ["C", 0.5, 0.5, 0.4016], ["C", 0.6667, 0.8333, 0.4016], ["C", 0.5, 1.0, 0.4016], ["C", 0.6667, 0.3333, 0.4016], ["C", 0.8333, 0.6667, 0.4016], ["C", 0.8333, 0.1667, 0.4016], ["Si", 1.0, 0.5, 0.362], ["Si", 0.1667, 0.8333, 0.362], ["Si", 0.0, 0.0, 0.362], ["Si", 0.1667, 0.3333, 0.362], ["Si", 0.3333, 0.6667, 0.362], ["Si", 0.3333, 0.1667, 0.362], ["Si", 0.5, 0.5, 0.362], ["Si", 0.6667, 0.8333, 0.362], ["Si", 0.5, 1.0, 0.362], ["Si", 0.6667, 0.3333, 0.362], ["Si", 0.8333, 0.6667, 0.362], ["Si", 0.8333, 0.1667, 0.362], ["C", 0.1667, 0.6667, 0.3488], ["C", 0.3333, 0.0, 0.3488], ["C", 0.1667, 0.1667, 0.3488], ["C", 0.3333, 0.5, 0.3488], ["C", 0.5, 0.8333, 0.3488], ["C", 0.5, 0.3333, 0.3488], ["C", 0.6667, 0.6667, 0.3488], ["C", 0.8333, 0.0, 0.3488], ["C", 0.6667, 0.1667, 0.3488], ["C", 0.8333, 0.5, 0.3488], ["C", 0.0, 0.8333, 0.3488], ["C", 0.0, 0.3333, 0.3488], ["H", 0.1667, 0.6667, 0.3265], ["H", 0.3333, 0.0, 0.3265], ["H", 0.1667, 0.1667, 0.3265], ["H", 0.3333, 0.5, 0.3265], ["H", 0.5, 0.8333, 0.3265], ["H", 0.5, 0.3333, 0.3265], ["H", 0.6667, 0.6667, 0.3265], ["H", 0.8333, 0.0, 0.3265], ["H", 0.6667, 0.1667, 0.3265], ["H", 0.8333, 0.5, 0.3265], ["H", 0.0, 0.8333, 0.3265], ["H", 0.0, 0.3333, 0.3265], ["Si", 0.9986, 0.5055, 0.0], ["Si", 0.1704, 0.8436, 0.9981], ["Si", 0.0003, 0.9975, 0.9985], ["Si", 0.1675, 0.3506, 0.9998], ["Si", 0.343, 0.6722, 0.9988], ["Si", 0.3518, 0.177, 0.9967], ["Si", 0.503, 0.5037, 0.0019], ["Si", 0.6701, 0.8349, 0.0003], ["Si", 0.5062, 0.0076, 0.9991], ["Si", 0.6723, 0.3351, 0.0062], ["Si", 0.8311, 0.6652, 0.0011], ["Si", 0.8343, 0.1655, 0.0004], ["C", 0.1721, 0.6728, 0.0102], ["C", 0.3375, 0.0056, 0.012], ["C", 0.1727, 0.1741, 0.0081], ["C", 0.3371, 0.5056, 0.0142], ["C", 0.5046, 0.8397, 0.0126], ["C", 0.5043, 0.3384, 0.0143], ["C", 0.6691, 0.6699, 0.0143], ["C", 0.8373, 0.0006, 0.0128], ["C", 0.6696, 0.1657, 0.0149], ["C", 0.8374, 0.5053, 0.0158], ["C", 0.0015, 0.8337, 0.0128], ["C", 0.9964, 0.3361, 0.0135], ["Si", 0.1681, 0.6682, 0.0516], ["Si", 0.3339, 0.001, 0.0518], ["Si", 0.1682, 0.1681, 0.051], ["Si", 0.3337, 0.5011, 0.053], ["Si", 0.5006, 0.8345, 0.0522], ["Si", 0.4994, 0.3337, 0.0533], ["Si", 0.6672, 0.6674, 0.0532], ["Si", 0.834, 0.9997, 0.0524], ["Si", 0.667, 0.1653, 0.0535], ["Si", 0.8347, 0.5015, 0.054], ["Si", 0.0003, 0.8333, 0.0524], ["Si", 0.999, 0.3338, 0.0527], ["C", 0.1667, 0.5, 0.0656], ["C", 0.3333, 0.8333, 0.0656], ["C", 0.1667, 1.0, 0.0656], ["C", 0.3333, 0.3333, 0.0656], ["C", 0.5, 0.6667, 0.0656], ["C", 0.5, 0.1667, 0.0656], ["C", 0.6667, 0.5, 0.0656], ["C", 0.8333, 0.8333, 0.0656], ["C", 0.6667, 1.0, 0.0656], ["C", 0.8333, 0.3333, 0.0656], ["C", 0.0, 0.6667, 0.0656], ["C", 0.0, 0.1667, 0.0656], ["Si", 0.1667, 0.5, 0.1052], ["Si", 0.3333, 0.8333, 0.1052], ["Si", 0.1667, 1.0, 0.1052], ["Si", 0.3333, 0.3333, 0.1052], ["Si", 0.5, 0.6667, 0.1052], ["Si", 0.5, 0.1667, 0.1052], ["Si", 0.6667, 0.5, 0.1052], ["Si", 0.8333, 0.8333, 0.1052], ["Si", 0.6667, 1.0, 0.1052], ["Si", 0.8333, 0.3333, 0.1052], ["Si", 0.0, 0.6667, 0.1052], ["Si", 0.0, 0.1667, 0.1052], ["C", 0.1667, 0.6667, 0.1184], ["C", 0.3333, 0.0, 0.1184], ["C", 0.1667, 0.1667, 0.1184], ["C", 0.3333, 0.5, 0.1184], ["C", 0.5, 0.8333, 0.1184], ["C", 0.5, 0.3333, 0.1184], ["C", 0.6667, 0.6667, 0.1184], ["C", 0.8333, 0.0, 0.1184], ["C", 0.6667, 0.1667, 0.1184], ["C", 0.8333, 0.5, 0.1184], ["C", 0.0, 0.8333, 0.1184], ["C", 0.0, 0.3333, 0.1184], ["Si", 0.1667, 0.6667, 0.1578], ["Si", 0.3333, 0.0, 0.1578], ["Si", 0.1667, 0.1667, 0.1578], ["Si", 0.3333, 0.5, 0.1578], ["Si", 0.5, 0.8333, 0.1578], ["Si", 0.5, 0.3333, 0.1578], ["Si", 0.6667, 0.6667, 0.1578], ["Si", 0.8333, 0.0, 0.1578], ["Si", 0.6667, 0.1667, 0.1578], ["Si", 0.8333, 0.5, 0.1578], ["Si", 0.0, 0.8333, 0.1578], ["Si", 0.0, 0.3333, 0.1578], ["C", 1.0, 0.5, 0.1708], ["C", 0.1667, 0.8333, 0.1708], ["C", 0.0, 0.0, 0.1708], ["C", 0.1667, 0.3333, 0.1708], ["C", 0.3333, 0.6667, 0.1708], ["C", 0.3333, 0.1667, 0.1708], ["C", 0.5, 0.5, 0.1708], ["C", 0.6667, 0.8333, 0.1708], ["C", 0.5, 1.0, 0.1708], ["C", 0.6667, 0.3333, 0.1708], ["C", 0.8333, 0.6667, 0.1708], ["C", 0.8333, 0.1667, 0.1708], ["Si", 1.0, 0.5, 0.2104], ["Si", 0.1667, 0.8333, 0.2104], ["Si", 0.0, 0.0, 0.2104], ["Si", 0.1667, 0.3333, 0.2104], ["Si", 0.3333, 0.6667, 0.2104], ["Si", 0.3333, 0.1667, 0.2104], ["Si", 0.5, 0.5, 0.2104], ["Si", 0.6667, 0.8333, 0.2104], ["Si", 0.5, 1.0, 0.2104], ["Si", 0.6667, 0.3333, 0.2104], ["Si", 0.8333, 0.6667, 0.2104], ["Si", 0.8333, 0.1667, 0.2104], ["C", 0.1667, 0.6667, 0.2235], ["C", 0.3333, 0.0, 0.2235], ["C", 0.1667, 0.1667, 0.2235], ["C", 0.3333, 0.5, 0.2235], ["C", 0.5, 0.8333, 0.2235], ["C", 0.5, 0.3333, 0.2235], ["C", 0.6667, 0.6667, 0.2235], ["C", 0.8333, 0.0, 0.2235], ["C", 0.6667, 0.1667, 0.2235], ["C", 0.8333, 0.5, 0.2235], ["C", 0.0, 0.8333, 0.2235], ["C", 0.0, 0.3333, 0.2235], ["H", 0.1667, 0.6667, 0.2459], ["H", 0.3333, 0.0, 0.2459], ["H", 0.1667, 0.1667, 0.2459], ["H", 0.3333, 0.5, 0.2459], ["H", 0.5, 0.8333, 0.2459], ["H", 0.5, 0.3333, 0.2459], ["H", 0.6667, 0.6667, 0.2459], ["H", 0.8333, 0.0, 0.2459], ["H", 0.6667, 0.1667, 0.2459], ["H", 0.8333, 0.5, 0.2459], ["H", 0.0, 0.8333, 0.2459], ["H", 0.0, 0.3333, 0.2459], ["N", 0.1708, 0.8745, 0.6081], ["Ta", 0.6788, 0.0803, 0.6342], ["O", 0.2286, 0.5668, 0.8538], ["O", 0.9453, 0.3882, 0.8751], ["O", 0.18, 0.7491, 0.7062], ["O", 0.3698, 0.1661, 0.8558], ["O", 0.7814, 0.0363, 0.8653], ["O", 0.6701, 0.3252, 0.6038], ["N", 0.1533, 0.4911, 0.7163], ["O", 0.211, 0.3524, 0.9254], ["O", 0.0347, 0.916, 0.7216], ["O", 0.5466, 0.0688, 0.8676], ["O", 0.5073, 0.5222, 0.78], ["Si", 0.13, 0.436, 0.9369], ["O", 0.4674, 0.868, 0.7078], ["Ta", 0.5688, 0.1984, 0.9395], ["O", 0.7753, 0.6102, 0.7032], ["O", 0.1346, 0.5259, 0.649], ["Si", 0.0603, 0.5832, 0.7141], ["O", 0.8172, 0.1664, 0.6046], ["O", 0.5529, 0.8624, 0.8942], ["Ta", 0.0928, 0.5579, 0.88], ["O", 0.1619, 0.2238, 0.8813], ["O", 0.5317, 0.0085, 0.6054], ["Ta", 0.5327, 0.7054, 0.6441], ["Ta", 0.8507, 0.9064, 0.8539], ["Si", 0.0095, 0.1299, 0.6643], ["O", 0.7482, 0.7839, 0.8842], ["O", 0.5268, 0.4642, 0.6078], ["O", 0.4907, 0.6286, 0.8651], ["O", 0.602, 0.1884, 0.6493], ["Si", 0.6538, 0.0328, 0.8857], ["Si", 0.4901, 0.6662, 0.7842], ["O", 0.0038, 0.0871, 0.7535], ["Si", 0.7925, 0.8084, 0.7976], ["O", 0.7045, 0.7025, 0.6515], ["O", 0.7705, 0.7386, 0.8286], ["Ta", 0.5192, 0.7255, 0.7195], ["O", 0.7217, 0.4069, 0.9267], ["Si", 0.0594, 0.9144, 0.6285], ["N", 0.6936, 0.126, 0.917], ["Ta", 0.0749, 0.1516, 0.7917], ["O", 0.8297, 0.1466, 0.9667], ["Si", 0.0886, 0.9353, 0.9433], ["O", 0.8973, 0.9757, 0.8079], ["O", 0.3664, 0.5237, 0.6332], ["O", 0.3794, 0.6785, 0.9649], ["Si", 0.5777, 0.7266, 0.8913], ["O", 0.7377, 0.4842, 0.6536], ["Ta", 0.8783, 0.7401, 0.7332], ["O", 0.2157, 0.3285, 0.7742], ["Si", 0.8521, 0.1717, 0.9329], ["O", 0.3071, 0.7034, 0.607], ["O", 0.8095, 0.6314, 0.9668], ["Ta", 0.1522, 0.7033, 0.6313], ["O", 0.9587, 0.3436, 0.9309], ["O", 0.4109, 0.1979, 0.9644], ["O", 0.638, 0.3265, 0.7005], ["O", 0.2638, 0.9249, 0.8843], ["Si", 0.8149, 0.6501, 0.639], ["O", 0.9688, 0.5191, 0.9663], ["O", 0.4315, 0.3015, 0.6662], ["O", 0.9714, 0.9616, 0.6064], ["Ta", 0.3872, 0.3716, 0.7542], ["Si", 0.3658, 0.5595, 0.8418], ["N", 0.2447, 0.2328, 0.7169], ["Si", 0.1237, 0.1894, 0.9138], ["O", 0.9769, 0.0984, 0.6973], ["O", 0.5028, 0.518, 0.9679], ["O", 0.1686, 0.8729, 0.964], ["O", 0.0108, 0.5497, 0.6055], ["O", 0.528, 0.038, 0.9654], ["Si", 0.1936, 0.4265, 0.636], ["O", 0.468, 0.2561, 0.7444], ["O", 0.1839, 0.0926, 0.9282], ["Ta", 0.526, 0.3093, 0.63], ["O", 0.1752, 0.5768, 0.9172], ["Si", 0.4085, 0.0787, 0.8781], ["O", 0.7146, 0.7878, 0.7262], ["O", 0.3425, 0.3981, 0.8374], ["O", 0.6586, 0.8092, 0.9662], ["O", 0.2052, 0.1079, 0.8072], ["O", 0.6943, 0.3387, 0.9723], ["Si", 0.8104, 0.4887, 0.9544], ["O", 0.0859, 0.0402, 0.6522], ["O", 0.9283, 0.4887, 0.6917], ["O", 0.3666, 0.1797, 0.6079], ["Si", 0.0701, 0.0884, 0.7228], ["O", 0.1369, 0.3295, 0.6082], ["Si", 0.518, 0.6642, 0.9534], ["O", 0.6152, 0.786, 0.6062], ["O", 0.9842, 0.9623, 0.9648], ["O", 0.4, 0.6448, 0.8124], ["O", 0.9724, 0.6264, 0.7381], ["O", 0.9486, 0.1062, 0.9194], ["Ta", 0.4292, 0.224, 0.7031], ["O", 0.8554, 0.7532, 0.7726], ["O", 0.1587, 0.422, 0.9699], ["O", 0.5847, 0.8986, 0.6532], ["Ta", 0.2176, 0.2016, 0.8458], ["O", 0.0275, 0.6914, 0.8727], ["N", 0.9914, 0.7523, 0.6473], ["Ta", 0.2725, 0.4421, 0.6979], ["O", 0.5281, 0.6424, 0.9207], ["O", 0.4534, 0.162, 0.9083], ["Si", 0.0877, 0.8562, 0.8837], ["O", 0.0642, 0.2274, 0.8263], ["O", 0.8088, 0.6477, 0.6054], ["Si", 0.7706, 0.4725, 0.6878], ["O", 0.1519, 0.3064, 0.6627], ["O", 0.3588, 0.0299, 0.6973], ["O", 0.8638, 0.1182, 0.6527], ["N", 0.042, 0.9585, 0.8629], ["N", 0.4405, 0.5039, 0.7244], ["O", 0.0248, 0.8298, 0.9163], ["N", 0.4321, 0.6327, 0.6821], ["Si", 0.33, 0.8631, 0.6917], ["O", 0.6483, 0.8061, 0.7877], ["O", 0.2983, 0.8258, 0.6588], ["O", 0.4304, 0.7026, 0.756]]}, "structure_after_r2scan": {"lattice_angstrom": [[9.228, 5.328, 0.0], [-9.228, 5.328, 0.0], [0.0, 0.0, 47.878]], "sites_fractional": [["Si", 0.9993, 0.5073, 0.5722], ["Si", 0.1671, 0.8412, 0.5725], ["Si", 0.9913, 0.9908, 0.5726], ["Si", 0.1603, 0.3319, 0.5736], ["Si", 0.3274, 0.6731, 0.5735], ["Si", 0.3367, 0.1661, 0.5726], ["Si", 0.5034, 0.4936, 0.574], ["Si", 0.6545, 0.822, 0.5729], ["Si", 0.5038, 0.9997, 0.5716], ["Si", 0.6675, 0.3309, 0.5699], ["Si", 0.8285, 0.6619, 0.5716], ["Si", 0.8295, 0.1662, 0.5713], ["C", 0.1649, 0.6713, 0.5586], ["C", 0.3363, 0.0019, 0.5593], ["C", 0.1639, 0.164, 0.5616], ["C", 0.3332, 0.5007, 0.5629], ["C", 0.496, 0.8308, 0.5587], ["C", 0.4985, 0.3306, 0.5583], ["C", 0.6629, 0.6621, 0.5592], ["C", 0.8269, 0.9949, 0.5604], ["C", 0.6658, 0.1653, 0.5575], ["C", 0.8317, 0.4991, 0.5583], ["C", 0.9962, 0.8301, 0.5588], ["C", 0.9983, 0.3356, 0.5598], ["Si", 0.1665, 0.6679, 0.5198], ["Si", 0.3342, 0.0003, 0.5199], ["Si", 0.1662, 0.1661, 0.5206], ["Si", 0.3338, 0.5005, 0.5211], ["Si", 0.499, 0.8326, 0.5198], ["Si", 0.4995, 0.3329, 0.5195], ["Si", 0.6656, 0.6656, 0.5199], ["Si", 0.8316, 0.9983, 0.5203], ["Si", 0.6663, 0.1662, 0.519], ["Si", 0.8335, 0.5001, 0.5194], ["Si", 0.9992, 0.8322, 0.5197], ["Si", 0.9997, 0.3341, 0.5201], ["C", 0.1667, 0.5, 0.5068], ["C", 0.3333, 0.8333, 0.5068], ["C", 0.1667, 1.0, 0.5068], ["C", 0.3333, 0.3333, 0.5068], ["C", 0.5, 0.6667, 0.5068], ["C", 0.5, 0.1667, 0.5068], ["C", 0.6667, 0.5, 0.5068], ["C", 0.8333, 0.8333, 0.5068], ["C", 0.6667, 1.0, 0.5068], ["C", 0.8333, 0.3333, 0.5068], ["C", 0.0, 0.6667, 0.5068], ["C", 0.0, 0.1667, 0.5068], ["Si", 0.1667, 0.5, 0.4672], ["Si", 0.3333, 0.8333, 0.4672], ["Si", 0.1667, 1.0, 0.4672], ["Si", 0.3333, 0.3333, 0.4672], ["Si", 0.5, 0.6667, 0.4672], ["Si", 0.5, 0.1667, 0.4672], ["Si", 0.6667, 0.5, 0.4672], ["Si", 0.8333, 0.8333, 0.4672], ["Si", 0.6667, 1.0, 0.4672], ["Si", 0.8333, 0.3333, 0.4672], ["Si", 0.0, 0.6667, 0.4672], ["Si", 0.0, 0.1667, 0.4672], ["C", 0.1667, 0.6667, 0.454], ["C", 0.3333, 0.0, 0.454], ["C", 0.1667, 0.1667, 0.454], ["C", 0.3333, 0.5, 0.454], ["C", 0.5, 0.8333, 0.454], ["C", 0.5, 0.3333, 0.454], ["C", 0.6667, 0.6667, 0.454], ["C", 0.8333, 0.0, 0.454], ["C", 0.6667, 0.1667, 0.454], ["C", 0.8333, 0.5, 0.454], ["C", 0.0, 0.8333, 0.454], ["C", 0.0, 0.3333, 0.454], ["Si", 0.1667, 0.6667, 0.4146], ["Si", 0.3333, 0.0, 0.4146], ["Si", 0.1667, 0.1667, 0.4146], ["Si", 0.3333, 0.5, 0.4146], ["Si", 0.5, 0.8333, 0.4146], ["Si", 0.5, 0.3333, 0.4146], ["Si", 0.6667, 0.6667, 0.4146], ["Si", 0.8333, 0.0, 0.4146], ["Si", 0.6667, 0.1667, 0.4146], ["Si", 0.8333, 0.5, 0.4146], ["Si", 0.0, 0.8333, 0.4146], ["Si", 0.0, 0.3333, 0.4146], ["C", 1.0, 0.5, 0.4016], ["C", 0.1667, 0.8333, 0.4016], ["C", 0.0, 0.0, 0.4016], ["C", 0.1667, 0.3333, 0.4016], ["C", 0.3333, 0.6667, 0.4016], ["C", 0.3333, 0.1667, 0.4016], ["C", 0.5, 0.5, 0.4016], ["C", 0.6667, 0.8333, 0.4016], ["C", 0.5, 1.0, 0.4016], ["C", 0.6667, 0.3333, 0.4016], ["C", 0.8333, 0.6667, 0.4016], ["C", 0.8333, 0.1667, 0.4016], ["Si", 1.0, 0.5, 0.362], ["Si", 0.1667, 0.8333, 0.362], ["Si", 0.0, 0.0, 0.362], ["Si", 0.1667, 0.3333, 0.362], ["Si", 0.3333, 0.6667, 0.362], ["Si", 0.3333, 0.1667, 0.362], ["Si", 0.5, 0.5, 0.362], ["Si", 0.6667, 0.8333, 0.362], ["Si", 0.5, 1.0, 0.362], ["Si", 0.6667, 0.3333, 0.362], ["Si", 0.8333, 0.6667, 0.362], ["Si", 0.8333, 0.1667, 0.362], ["C", 0.1667, 0.6667, 0.3488], ["C", 0.3333, 0.0, 0.3488], ["C", 0.1667, 0.1667, 0.3488], ["C", 0.3333, 0.5, 0.3488], ["C", 0.5, 0.8333, 0.3488], ["C", 0.5, 0.3333, 0.3488], ["C", 0.6667, 0.6667, 0.3488], ["C", 0.8333, 0.0, 0.3488], ["C", 0.6667, 0.1667, 0.3488], ["C", 0.8333, 0.5, 0.3488], ["C", 0.0, 0.8333, 0.3488], ["C", 0.0, 0.3333, 0.3488], ["H", 0.1667, 0.6667, 0.3265], ["H", 0.3333, 0.0, 0.3265], ["H", 0.1667, 0.1667, 0.3265], ["H", 0.3333, 0.5, 0.3265], ["H", 0.5, 0.8333, 0.3265], ["H", 0.5, 0.3333, 0.3265], ["H", 0.6667, 0.6667, 0.3265], ["H", 0.8333, 0.0, 0.3265], ["H", 0.6667, 0.1667, 0.3265], ["H", 0.8333, 0.5, 0.3265], ["H", 0.0, 0.8333, 0.3265], ["H", 0.0, 0.3333, 0.3265], ["Si", 0.9973, 0.5023, 0.9997], ["Si", 0.169, 0.84, 0.9982], ["Si", 0.9997, 0.9949, 0.9984], ["Si", 0.1669, 0.3471, 0.9997], ["Si", 0.3409, 0.6696, 0.9989], ["Si", 0.3491, 0.174, 0.9966], ["Si", 0.5015, 0.5011, 0.0021], ["Si", 0.6684, 0.832, 1.0], ["Si", 0.5052, 0.0055, 0.9992], ["Si", 0.6709, 0.333, 0.006], ["Si", 0.8299, 0.6625, 0.001], ["Si", 0.8335, 0.1632, 0.0004], ["C", 0.1705, 0.6701, 0.0101], ["C", 0.3362, 0.003, 0.0119], ["C", 0.1714, 0.1718, 0.008], ["C", 0.3355, 0.5031, 0.0142], ["C", 0.5035, 0.8376, 0.0124], ["C", 0.5029, 0.3359, 0.0142], ["C", 0.6683, 0.6678, 0.0142], ["C", 0.8362, 0.9981, 0.0125], ["C", 0.6692, 0.1643, 0.0148], ["C", 0.8363, 0.5028, 0.0156], ["C", 0.0004, 0.8312, 0.0128], ["C", 0.9961, 0.3338, 0.0132], ["Si", 0.1677, 0.6675, 0.0515], ["Si", 0.3338, 0.0006, 0.0518], ["Si", 0.1679, 0.1676, 0.051], ["Si", 0.3335, 0.5008, 0.0529], ["Si", 0.5004, 0.8343, 0.0521], ["Si", 0.4992, 0.3333, 0.0532], ["Si", 0.6672, 0.6671, 0.053], ["Si", 0.8337, 0.999, 0.0523], ["Si", 0.667, 0.165, 0.0534], ["Si", 0.8345, 0.5011, 0.0538], ["Si", 0.9999, 0.8326, 0.0523], ["Si", 0.9987, 0.3333, 0.0525], ["C", 0.1667, 0.5, 0.0656], ["C", 0.3333, 0.8333, 0.0656], ["C", 0.1667, 1.0, 0.0656], ["C", 0.3333, 0.3333, 0.0656], ["C", 0.5, 0.6667, 0.0656], ["C", 0.5, 0.1667, 0.0656], ["C", 0.6667, 0.5, 0.0656], ["C", 0.8333, 0.8333, 0.0656], ["C", 0.6667, 1.0, 0.0656], ["C", 0.8333, 0.3333, 0.0656], ["C", 0.0, 0.6667, 0.0656], ["C", 0.0, 0.1667, 0.0656], ["Si", 0.1667, 0.5, 0.1052], ["Si", 0.3333, 0.8333, 0.1052], ["Si", 0.1667, 1.0, 0.1052], ["Si", 0.3333, 0.3333, 0.1052], ["Si", 0.5, 0.6667, 0.1052], ["Si", 0.5, 0.1667, 0.1052], ["Si", 0.6667, 0.5, 0.1052], ["Si", 0.8333, 0.8333, 0.1052], ["Si", 0.6667, 1.0, 0.1052], ["Si", 0.8333, 0.3333, 0.1052], ["Si", 0.0, 0.6667, 0.1052], ["Si", 0.0, 0.1667, 0.1052], ["C", 0.1667, 0.6667, 0.1184], ["C", 0.3333, 0.0, 0.1184], ["C", 0.1667, 0.1667, 0.1184], ["C", 0.3333, 0.5, 0.1184], ["C", 0.5, 0.8333, 0.1184], ["C", 0.5, 0.3333, 0.1184], ["C", 0.6667, 0.6667, 0.1184], ["C", 0.8333, 0.0, 0.1184], ["C", 0.6667, 0.1667, 0.1184], ["C", 0.8333, 0.5, 0.1184], ["C", 0.0, 0.8333, 0.1184], ["C", 0.0, 0.3333, 0.1184], ["Si", 0.1667, 0.6667, 0.1578], ["Si", 0.3333, 0.0, 0.1578], ["Si", 0.1667, 0.1667, 0.1578], ["Si", 0.3333, 0.5, 0.1578], ["Si", 0.5, 0.8333, 0.1578], ["Si", 0.5, 0.3333, 0.1578], ["Si", 0.6667, 0.6667, 0.1578], ["Si", 0.8333, 0.0, 0.1578], ["Si", 0.6667, 0.1667, 0.1578], ["Si", 0.8333, 0.5, 0.1578], ["Si", 0.0, 0.8333, 0.1578], ["Si", 0.0, 0.3333, 0.1578], ["C", 1.0, 0.5, 0.1708], ["C", 0.1667, 0.8333, 0.1708], ["C", 0.0, 0.0, 0.1708], ["C", 0.1667, 0.3333, 0.1708], ["C", 0.3333, 0.6667, 0.1708], ["C", 0.3333, 0.1667, 0.1708], ["C", 0.5, 0.5, 0.1708], ["C", 0.6667, 0.8333, 0.1708], ["C", 0.5, 1.0, 0.1708], ["C", 0.6667, 0.3333, 0.1708], ["C", 0.8333, 0.6667, 0.1708], ["C", 0.8333, 0.1667, 0.1708], ["Si", 1.0, 0.5, 0.2104], ["Si", 0.1667, 0.8333, 0.2104], ["Si", 0.0, 0.0, 0.2104], ["Si", 0.1667, 0.3333, 0.2104], ["Si", 0.3333, 0.6667, 0.2104], ["Si", 0.3333, 0.1667, 0.2104], ["Si", 0.5, 0.5, 0.2104], ["Si", 0.6667, 0.8333, 0.2104], ["Si", 0.5, 1.0, 0.2104], ["Si", 0.6667, 0.3333, 0.2104], ["Si", 0.8333, 0.6667, 0.2104], ["Si", 0.8333, 0.1667, 0.2104], ["C", 0.1667, 0.6667, 0.2235], ["C", 0.3333, 0.0, 0.2235], ["C", 0.1667, 0.1667, 0.2235], ["C", 0.3333, 0.5, 0.2235], ["C", 0.5, 0.8333, 0.2235], ["C", 0.5, 0.3333, 0.2235], ["C", 0.6667, 0.6667, 0.2235], ["C", 0.8333, 0.0, 0.2235], ["C", 0.6667, 0.1667, 0.2235], ["C", 0.8333, 0.5, 0.2235], ["C", 0.0, 0.8333, 0.2235], ["C", 0.0, 0.3333, 0.2235], ["H", 0.1667, 0.6667, 0.2459], ["H", 0.3333, 0.0, 0.2459], ["H", 0.1667, 0.1667, 0.2459], ["H", 0.3333, 0.5, 0.2459], ["H", 0.5, 0.8333, 0.2459], ["H", 0.5, 0.3333, 0.2459], ["H", 0.6667, 0.6667, 0.2459], ["H", 0.8333, 0.0, 0.2459], ["H", 0.6667, 0.1667, 0.2459], ["H", 0.8333, 0.5, 0.2459], ["H", 0.0, 0.8333, 0.2459], ["H", 0.0, 0.3333, 0.2459], ["N", 0.1695, 0.8674, 0.6082], ["Ta", 0.6754, 0.0743, 0.634], ["O", 0.2079, 0.5412, 0.8518], ["O", 0.9306, 0.3678, 0.875], ["O", 0.1777, 0.7404, 0.7065], ["O", 0.3565, 0.1474, 0.8566], ["O", 0.7715, 0.0202, 0.8654], ["O", 0.6682, 0.3239, 0.6039], ["N", 0.1484, 0.4803, 0.7154], ["O", 0.2055, 0.3309, 0.9259], ["O", 0.0336, 0.9072, 0.7209], ["O", 0.535, 0.0503, 0.8678], ["O", 0.5065, 0.5146, 0.7795], ["Si", 0.13, 0.4218, 0.9363], ["O", 0.4644, 0.8591, 0.7082], ["Ta", 0.5641, 0.1935, 0.9397], ["O", 0.7722, 0.6041, 0.7029], ["O", 0.1315, 0.5171, 0.6491], ["Si", 0.0568, 0.5743, 0.7136], ["O", 0.8154, 0.166, 0.6049], ["O", 0.5496, 0.854, 0.8961], ["Ta", 0.0801, 0.5359, 0.8796], ["O", 0.146, 0.2104, 0.8805], ["O", 0.5294, 0.0036, 0.6053], ["Ta", 0.5315, 0.7, 0.6434], ["Ta", 0.8397, 0.8883, 0.8542], ["Si", 0.0064, 0.1211, 0.6642], ["O", 0.7341, 0.7638, 0.8838], ["O", 0.5259, 0.4634, 0.6078], ["O", 0.473, 0.6224, 0.8656], ["O", 0.6001, 0.1841, 0.6489], ["Si", 0.6478, 0.0224, 0.8861], ["Si", 0.4858, 0.6564, 0.7841], ["O", 0.0021, 0.0758, 0.7532], ["Si", 0.7868, 0.7938, 0.7978], ["O", 0.7056, 0.7017, 0.651], ["O", 0.7621, 0.7213, 0.8286], ["Ta", 0.5176, 0.7175, 0.7198], ["O", 0.7202, 0.4031, 0.9263], ["Si", 0.0597, 0.9092, 0.6284], ["N", 0.69, 0.1202, 0.9169], ["Ta", 0.0692, 0.1368, 0.7917], ["O", 0.8265, 0.142, 0.9667], ["Si", 0.0817, 0.9211, 0.9433], ["O", 0.8937, 0.9606, 0.8084], ["O", 0.3629, 0.5164, 0.6339], ["O", 0.3756, 0.6742, 0.9649], ["Si", 0.5666, 0.7144, 0.8918], ["O", 0.7352, 0.4806, 0.6533], ["Ta", 0.8765, 0.732, 0.733], ["O", 0.2158, 0.3118, 0.7744], ["Si", 0.847, 0.1625, 0.933], ["O", 0.306, 0.6984, 0.6069], ["O", 0.8087, 0.6275, 0.9666], ["Ta", 0.1492, 0.6949, 0.6312], ["O", 0.9586, 0.3335, 0.9304], ["O", 0.4055, 0.1932, 0.964], ["O", 0.6366, 0.3199, 0.6998], ["O", 0.2536, 0.9068, 0.8851], ["Si", 0.8141, 0.6467, 0.6388], ["O", 0.9659, 0.5118, 0.9658], ["O", 0.4297, 0.2968, 0.6662], ["O", 0.9739, 0.9593, 0.6064], ["Ta", 0.3874, 0.3619, 0.7542], ["Si", 0.3537, 0.5459, 0.8415], ["N", 0.2443, 0.2236, 0.7164], ["Si", 0.113, 0.1711, 0.9132], ["O", 0.9751, 0.092, 0.6974], ["O", 0.4996, 0.5135, 0.968], ["O", 0.1656, 0.8645, 0.964], ["O", 0.0099, 0.5427, 0.6055], ["O", 0.5257, 0.0348, 0.9653], ["Si", 0.1899, 0.4179, 0.6359], ["O", 0.4693, 0.2489, 0.7435], ["O", 0.1743, 0.0717, 0.9257], ["Ta", 0.5233, 0.3062, 0.6296], ["O", 0.1769, 0.5591, 0.9155], ["Si", 0.3979, 0.0608, 0.8788], ["O", 0.713, 0.7799, 0.7265], ["O", 0.339, 0.3869, 0.8379], ["O", 0.6544, 0.8041, 0.9658], ["O", 0.1966, 0.0912, 0.808], ["O", 0.6915, 0.3353, 0.972], ["Si", 0.8085, 0.4847, 0.9541], ["O", 0.0845, 0.0324, 0.6525], ["O", 0.9261, 0.4835, 0.6907], ["O", 0.364, 0.1771, 0.6076], ["Si", 0.0691, 0.0794, 0.7225], ["O", 0.1355, 0.3241, 0.6078], ["Si", 0.5129, 0.6584, 0.9536], ["O", 0.6141, 0.7832, 0.6061], ["O", 0.9846, 0.9588, 0.9646], ["O", 0.3934, 0.631, 0.8122], ["O", 0.9681, 0.6158, 0.7376], ["O", 0.939, 0.0914, 0.9195], ["Ta", 0.4272, 0.2143, 0.7025], ["O", 0.8504, 0.7408, 0.7726], ["O", 0.1592, 0.4152, 0.9693], ["O", 0.579, 0.8907, 0.6531], ["Ta", 0.2117, 0.191, 0.8459], ["O", 0.0167, 0.672, 0.8732], ["N", 0.9903, 0.7464, 0.647], ["Ta", 0.2705, 0.4349, 0.6972], ["O", 0.5168, 0.6286, 0.9209], ["O", 0.448, 0.1493, 0.9083], ["Si", 0.0767, 0.8361, 0.8846], ["O", 0.0598, 0.2174, 0.8256], ["O", 0.8082, 0.6451, 0.6053], ["Si", 0.7679, 0.467, 0.6873], ["O", 0.1475, 0.2969, 0.6624], ["O", 0.3555, 0.0201, 0.6965], ["O", 0.86, 0.1061, 0.6524], ["N", 0.029, 0.9374, 0.864], ["N", 0.4325, 0.4956, 0.7249], ["O", 0.0133, 0.8085, 0.9172], ["N", 0.4351, 0.6255, 0.6824], ["Si", 0.3275, 0.8534, 0.6918], ["O", 0.6442, 0.796, 0.7881], ["O", 0.2955, 0.8138, 0.6591], ["O", 0.4254, 0.6934, 0.7562]]}, "definitions": "The barrier for holes is the channel's valence edge less the insulator's, and that for electrons is the insulator's conduction edge less the channel's. By our own rule, the glass's valence edge passes over one filled level for every 20 anions, which in oxides usually puts it 0.2 to 0.7 eV under the highest, and with nitrogen can put it further. Its conduction edge passes over up to as many empty levels that are spread over fewer than ten atoms.", "run_times": ["r²SCAN and HSE06 on the channel's crystal (8 atoms): 8 s on 16 vCPUs (Intel Xeon).", "melt, quench and vibrations of the glass with PET-MAD, 6 runs (108 atoms): 1,920 to 2,164 s each on 4 vCPUs (AMD EPYC).", "r²SCAN relaxation of the glass in the DFT code, 6 runs (108 atoms): 183 to 544 s each on 16 vCPUs (AMD EPYC, Intel Xeon).", "levels of the glass in the DFT code, once with HSE06 and twice with dielectric-dependent PBE0, 6 runs (108 atoms): 189 to 518 s each on 16 vCPUs (AMD EPYC, Intel Xeon).", "melt and quench of the insulator on the channel with PET-MAD, 10 runs (288 atoms): 819 to 2,105 s each on 16 vCPUs (AMD EPYC, Intel Xeon).", "r²SCAN relaxation of the stack in the DFT code, 10 runs (384 atoms): 202 to 443 s each on 16 vCPUs (AMD EPYC, Intel Xeon)."]}